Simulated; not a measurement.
{"formula": "Sc2MgAl5", "space_group": "Amm2", "property": "orbital make-up of the electronic states", "method": {"name": "r²SCAN, with Löwdin's projections of the states", "program": "our DFT code", "known_error": "In our tests on 61 crystals, our DFT code and VASP agreed within 0.05 eV on a centre and 1 point on a share nine times in ten, but another choice of orbitals often changes a share by 10 to 60% of itself, and typically moves a centre by 0.1 eV, or by 0.3 for an early metal's d and 0.7 for a metal's p."}, "notes": ["Our DFT code projects the states on free atoms' orbitals, made orthogonal by Löwdin's method, and our own script averages over energy, so counts and shares are approximate.", "A shell's centre is the mean energy of the middle 80% of its filled states, over all its element's atoms, and its marks are the means around their 10% and 90% points. Its count includes its share of the bonds, so a formally empty shell has one too.", "Energies are from the Fermi level, and states are counted down to −17 eV. A shell may have gaps between its marks, so its centre is a mean and needn't be a level. Weight in a distant band can pull a mark far out, and the centre too.", "Densities of states are of both spins, and are converged to about 5%, except beside narrow peaks and in dips. Those at the Fermi level are averaged over about 0.1 eV, so beside a steep edge they take in its tail.", "The rest of the states lies in shells that aren't named, such as most elements' outer s, or in no orbital, as between the atoms. Most metals' empty p shells aren't projected on, so their neighbours' counts and shares take in part of that weight.", "The d shell of Sc is wide enough to take in part of the neighbours' states, so its weight in the filled states and at the Fermi level can be too high."], "structure": {"cell": {"a": 4.735, "b": 5.954, "c": 10.128}, "sites": [["Sc", "2a", 0, 0, 0], ["Sc", "2b", 0.5, 0, 0.326], ["Mg", "2a", 0, 0, 0.5004], ["Al", "2b", 0.5, 0, 0.825], ["Al", "4d", 0, 0.2359, 0.7454], ["Al", "4e", 0.5, 0.2393, 0.5846]], "relaxed_in": "r²SCAN", "starting_structure": "a calculated one from the Open Quantum Materials Database"}, "values": {"filled_shells": {"Sc 3d": {"electrons_per_atom": 2.2, "centre_eV": -1.87, "lower_mark_eV": -4.8, "upper_mark_eV": -0.4}, "Al 3p": {"electrons_per_atom": 2.3, "centre_eV": -3.36, "lower_mark_eV": -7.2, "upper_mark_eV": -0.9}}, "states_at_the_fermi_level_per_eV_per_atom": 0.32, "mean_states_per_eV_per_atom_in_ranges_from_the_fermi_level": {"−1.5 to 0 eV": 0.43, "−0.3 to 0 eV": 0.33, "0 to 0.3 eV": 0.42, "0 to 1.5 eV": 0.5}, "shares_at_the_fermi_level_percent": {"Sc 3d": 45, "Al 3p": 38, "the rest": 17}, "states_at_the_fermi_level_per_eV_per_atom_of_its_element": {"Sc 3d": 0.57, "Al 3p": 0.2}}, "ground_state": {"method": "r²SCAN", "program": "our DFT code", "energy_above_hull_meV_per_atom": 71, "magnetic_order": "none"}, "notes_on_the_results": {"notes": ["Within 1.5 eV of the Fermi level the density of states, per eV and atom and averaged over about 0.1 eV, is highest (0.70) at +1.40 eV. Within 1.5 eV of the Fermi level it is lowest (0.30) at −0.05 eV."]}, "run_times": {"this_property": ["Our DFT code, r²SCAN single point with density of states (8 atoms, 392 k-points, 2,366-point k-mesh for the density of states): 23 s on 16 vCPUs (AMD EPYC)."]}}